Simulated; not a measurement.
{"material": "amorphous SiO₂/largely crystalline HfO₂ with an oxide layer of Te", "family": "dipole layers between amorphous silica and largely crystalline hafnia", "design": {"dopant": "Te", "codopant": null, "share": 50}, "added_cations_1e14_per_cm2": {"Te": 7.26}, "method": "Learned potentials made this structure. NEP89 quenched the two films, and PET-MAD relaxed them, and then, with every mass set to 25 u, melted the middle of the stack at 5000 K, held it at 3200 K for 4.5 ps, cooled it to 1400 K in 9 ps and then to 100 K, and relaxed it. r²SCAN at 500 eV (PAW, Γ point, dipole correction) then relaxed it for up to 12 steps, towards 0.12 eV/Å. Atoms tagged 0 stayed where the potentials put them, and those tagged 2 moved as one body. The undoped stacks' and crystalline oxides' values were calculated beforehand in the DFT code, with the same PAW files. A threshold shift is the vacuum step of a blank, which is the same stack with a layer of HfO₂, less this stack's.", "check_against_measurements": "This method missed its check: for six elements, differences between mean shifts were 0.32 V off, where 0.25 was allowed and predicting no change gives 0.44. That supports a large change's direction, and not its size. The other quantities are unchecked. No measured shift was compared for Te.", "limits": "There is no silicon channel, gate metal or fixed charge, and the layer was put at the interface by hand. The potentials have no explicit long-range electrostatics. PET-MAD's energies favour large dipoles more than r²SCAN's do, so it probably exaggerates differences between layers. The slab's free faces can set its gap. The melt's height is fixed by an assumed volume for each oxide, which the added thickness mostly repeats.", "note": "This is one small glass. Its step scatters from glass to glass by 0.6 to 1.2 V, depending on the layer, so only the mean of many is a prediction. A state's shares are as the DFT code divides it among the atoms, and another division would give other shares.", "zero_of_the_shifts": "The blank only adds HfO₂ to HfO₂, which should shift nothing, yet its vacuum step lies 0.26 ± 0.05 V from that of the stack with no layer, for an unknown cause. So the zero of these shifts is unsure by about that much, and those from the blank were mostly more negative than the measured ones.", "threshold_shift_of_all_cells_V": {"mean": -0.907, "standard_error": 0.072, "cells": 128, "mean_from_the_stack_with_no_layer": -0.642}, "r2SCAN": {"vacuum_step_hafnia_less_silica_eV": 0.226, "slab_gap_eV": 3.203, "highest_filled_state_shares": {"Si": 0.0, "O": 0.82, "Hf": 0.05, "Te": 0.14}, "lowest_empty_state_shares": {"Si": 0.02, "O": 0.48, "Hf": 0.01, "Te": 0.49}, "threshold_shift_V": -2.078, "largest_force_left_eV_per_angstrom": 0.112, "dopants": {"Te": {"effective_coordination_number": 3.25, "oxygen_bond_angstrom": 1.936, "share_of_its_oxygens_on_Si": 0.26, "share_of_its_oxygens_on_Hf": 0.48}}, "Si_O_Si_bridges": 45, "oxygens_on_one_Si": 6, "O_O_bonds": 0}, "structure_from_the_learned_potentials": {"cell_angstrom": [10.5, 10.5, 30.0], "elements": "Si Si Si O O O O O Si O O O O O O O O O Si O Si O O O Si O O O O O Si O Si O O Si Si O Si Si Si O O O Si O O O Si O O Si O Si Si O O O O O O O O Si O O O Si Si O Si Si Hf O O Hf Hf O Hf O O O O O O Hf O Hf O Hf Hf O O Hf Hf O O O O Hf O O Hf O O O O Hf Hf Hf O Hf O O O O O Hf O O O O O Hf O Hf Hf O Hf O O O Hf O Hf O O O O O Hf O O O O O Te O O Te Te O Te O O O Te O O O O O Te O Te Te O O", "tags": "101000110010010110110100101010110101100011110110011011010001100101011000122122212221121222221212122211121121112211112121112121221111222221211121111111111111111111111111", "positions_angstrom": [[4.788, 8.35, 11.232], [5.356, 6.507, 5.875], [5.509, 1.67, 9.223], [4.18, 5.397, 5.714], [1.628, 4.806, 5.643], [1.114, 8.47, 7.809], [4.937, 2.523, 10.495], [3.324, 2.217, 12.562], [8.049, 5.33, 6.087], [6.78, 2.412, 8.54], [2.209, 0.981, 14.727], [6.089, 2.103, 6.023], [2.906, 4.525, 7.939], [0.7, 2.253, 13.04], [0.042, 10.028, 6.011], [7.773, 0.844, 11.864], [4.543, 7.068, 12.187], [6.75, 5.894, 5.282], [2.761, 5.615, 9.154], [5.799, 9.367, 11.977], [1.043, 8.726, 6.217], [5.478, 7.914, 9.825], [2.514, 9.02, 5.658], [9.442, 9.755, 8.343], [0.698, 1.576, 9.506], [4.476, 9.098, 7.561], [3.406, 9.08, 10.808], [7.927, 3.803, 6.596], [1.913, 0.017, 12.338], [8.487, 1.21, 6.792], [0.194, 4.511, 10.359], [2.082, 0.77, 9.83], [0.017, 8.71, 8.967], [10.34, 4.46, 11.932], [3.513, 2.834, 6.002], [2.063, 1.405, 13.164], [9.144, 0.047, 11.463], [0.571, 7.324, 5.557], [4.574, 1.642, 6.375], [4.758, 7.742, 8.395], [4.758, 2.808, 12.096], [10.063, 0.979, 10.527], [6.034, 0.262, 9.825], [5.98, 2.139, 12.927], [0.358, 5.767, 5.996], [0.844, 3.123, 9.863], [0.812, 9.073, 10.342], [5.62, 6.753, 7.458], [9.351, 6.058, 8.522], [1.304, 5.635, 9.922], [9.273, 4.879, 9.632], [4.083, 9.208, 5.981], [3.687, 5.279, 10.451], [10.277, 3.566, 13.307], [9.804, 0.37, 7.215], [9.641, 7.411, 9.331], [4.896, 7.964, 5.256], [0.142, 5.61, 7.617], [4.504, 1.344, 7.979], [8.231, 9.37, 10.69], [2.511, 5.635, 12.962], [0.369, 1.413, 7.919], [4.37, 0.25, 5.557], [3.859, 5.6, 12.028], [9.456, 5.36, 5.26], [10.321, 7.577, 14.43], [3.315, 7.041, 8.562], [2.087, 9.985, 10.829], [6.854, 10.211, 11.089], [8.207, 6.273, 7.408], [3.06, 4.377, 6.315], [7.349, 2.369, 7.004], [4.58, 3.707, 16.824], [9.892, 5.241, 24.688], [6.395, 8.048, 24.743], [8.14, 10.191, 20.597], [1.145, 9.199, 24.312], [9.894, 10.491, 24.689], [8.142, 3.948, 24.317], [5.584, 5.332, 16.154], [1.144, 7.729, 22.922], [1.142, 5.204, 22.73], [2.892, 5.241, 24.683], [0.379, 4.504, 14.48], [8.251, 1.089, 19.082], [2.894, 1.365, 23.213], [9.896, 3.823, 21.012], [8.145, 9.198, 24.316], [6.39, 2.798, 24.744], [6.392, 1.362, 23.219], [1.143, 3.949, 24.311], [8.141, 2.477, 22.93], [6.285, 3.855, 20.539], [2.894, 6.615, 23.213], [8.12, 5.0, 20.581], [4.652, 10.454, 22.731], [8.105, 6.373, 19.119], [2.894, 8.051, 24.739], [4.649, 5.205, 22.732], [4.644, 3.948, 24.314], [2.888, 3.845, 20.892], [2.863, 6.423, 20.969], [1.125, 10.225, 20.605], [8.144, 7.728, 22.927], [4.823, 4.389, 12.505], [3.047, 4.286, 15.43], [8.142, 5.202, 22.733], [6.382, 7.694, 19.387], [9.797, 7.626, 19.336], [2.798, 2.388, 19.42], [4.646, 7.729, 22.925], [9.891, 1.362, 23.216], [2.955, 9.067, 20.677], [1.058, 3.583, 19.083], [6.407, 6.34, 21.094], [4.114, 3.96, 18.724], [8.142, 10.452, 22.734], [6.615, 2.339, 19.226], [6.393, 5.239, 24.69], [9.893, 1.092, 21.114], [4.8, 6.438, 19.12], [9.865, 6.356, 21.029], [1.142, 10.454, 22.729], [9.922, 2.412, 19.561], [9.896, 8.05, 24.739], [4.75, 10.302, 20.535], [4.647, 9.199, 24.314], [1.141, 2.478, 22.922], [1.116, 4.944, 20.623], [5.402, 9.517, 15.295], [6.478, 1.088, 21.031], [8.747, 3.078, 13.624], [6.395, 6.612, 23.217], [4.644, 2.479, 22.924], [9.892, 6.614, 23.215], [6.394, 10.489, 24.692], [2.895, 10.491, 24.682], [8.327, 3.597, 19.071], [2.891, 2.801, 24.737], [6.437, 9.048, 20.935], [4.62, 5.049, 20.528], [2.864, 1.062, 21.058], [9.894, 2.8, 24.741], [1.092, 1.1, 19.151], [2.95, 2.194, 17.223], [6.448, 7.823, 16.96], [2.694, 7.649, 19.296], [8.128, 8.88, 18.966], [6.238, 2.766, 17.32], [6.827, 9.88, 16.445], [2.006, 5.68, 14.875], [3.564, 7.162, 15.564], [3.51, 0.769, 16.108], [1.092, 8.833, 19.039], [9.875, 9.074, 20.822], [4.983, 9.154, 18.891], [8.904, 7.244, 15.772], [7.539, 0.872, 15.005], [1.118, 6.352, 19.136], [7.922, 7.393, 13.142], [4.725, 1.997, 15.373], [9.802, 9.731, 12.707], [9.61, 7.766, 12.611], [10.04, 7.451, 17.184], [5.428, 7.069, 15.39], [7.025, 2.567, 14.498], [4.677, 1.38, 19.231], [8.369, 9.089, 15.561]]}, "structure_after_r2SCAN": {"cell_angstrom": [10.5, 10.5, 30.0], "elements": "Si Si Si O O O O O Si O O O O O O O O O Si O Si O O O Si O O O O O Si O Si O O Si Si O Si Si Si O O O Si O O O Si O O Si O Si Si O O O O O O O O Si O O O Si Si O Si Si Hf O O Hf Hf O Hf O O O O O O Hf O Hf O Hf Hf O O Hf Hf O O O O Hf O O Hf O O O O Hf Hf Hf O Hf O O O O O Hf O O O O O Hf O Hf Hf O Hf O O O Hf O Hf O O O O O Hf O O O O O Te O O Te Te O Te O O O Te O O O O O Te O Te Te O O", "tags": "101000110010010110110100101010110101100011110110011011010001100101011000122122212221121222221212122211121121112211112121112121221111222221211121111111111111111111111111", "positions_angstrom": [[4.827, 8.377, 11.211], [5.356, 6.507, 5.875], [5.504, 1.682, 9.226], [4.18, 5.397, 5.714], [1.628, 4.806, 5.643], [1.114, 8.47, 7.809], [4.926, 2.563, 10.455], [3.374, 2.233, 12.523], [8.049, 5.33, 6.087], [6.78, 2.412, 8.54], [2.355, 1.005, 14.71], [6.089, 2.103, 6.023], [2.906, 4.525, 7.939], [0.776, 2.263, 13.028], [0.042, 10.028, 6.011], [7.82, 0.88, 11.835], [4.611, 7.081, 12.138], [6.75, 5.894, 5.282], [2.773, 5.616, 9.152], [5.83, 9.393, 11.966], [1.043, 8.726, 6.217], [5.508, 7.935, 9.8], [2.514, 9.02, 5.658], [9.442, 9.755, 8.343], [0.732, 1.593, 9.497], [4.476, 9.098, 7.561], [3.435, 9.085, 10.779], [7.927, 3.803, 6.596], [1.968, 0.032, 12.322], [8.487, 1.21, 6.792], [0.226, 4.524, 10.35], [2.11, 0.776, 9.808], [0.017, 8.71, 8.967], [10.425, 4.482, 11.922], [3.513, 2.834, 6.002], [2.138, 1.416, 13.16], [9.179, 0.068, 11.447], [0.571, 7.324, 5.557], [4.574, 1.642, 6.375], [4.758, 7.742, 8.395], [4.804, 2.835, 12.072], [10.094, 1.001, 10.508], [6.037, 0.284, 9.834], [6.042, 2.17, 12.846], [0.358, 5.767, 5.996], [0.878, 3.146, 9.824], [0.838, 9.086, 10.322], [5.62, 6.753, 7.458], [9.351, 6.058, 8.522], [1.318, 5.658, 9.902], [9.292, 4.881, 9.631], [4.083, 9.208, 5.981], [3.721, 5.281, 10.418], [10.386, 3.597, 13.306], [9.804, 0.37, 7.215], [9.641, 7.414, 9.321], [4.896, 7.964, 5.256], [0.142, 5.61, 7.617], [4.504, 1.344, 7.979], [8.252, 9.4, 10.665], [2.534, 5.731, 12.872], [0.369, 1.413, 7.919], [4.37, 0.25, 5.557], [3.902, 5.625, 11.988], [9.456, 5.36, 5.26], [10.43, 7.606, 14.312], [3.315, 7.041, 8.562], [2.117, 9.997, 10.818], [6.887, 10.246, 11.088], [8.207, 6.273, 7.408], [3.06, 4.377, 6.315], [7.349, 2.369, 7.004], [4.804, 3.907, 16.606], [10.195, 5.506, 24.427], [6.699, 8.313, 24.483], [8.445, 10.454, 20.352], [1.449, 9.464, 24.052], [10.197, 10.756, 24.428], [8.446, 4.213, 24.056], [5.714, 5.578, 15.995], [1.447, 7.994, 22.661], [1.446, 5.469, 22.469], [3.196, 5.506, 24.423], [0.55, 4.531, 14.453], [8.548, 1.339, 18.818], [3.197, 1.63, 22.953], [10.182, 4.067, 20.754], [8.449, 9.463, 24.056], [6.694, 3.063, 24.484], [6.696, 1.627, 22.958], [1.447, 4.214, 24.051], [8.445, 2.742, 22.67], [6.567, 4.117, 20.254], [3.198, 6.88, 22.953], [8.417, 5.235, 20.336], [4.956, 10.719, 22.47], [8.4, 6.616, 18.874], [3.198, 8.316, 24.478], [4.952, 5.47, 22.471], [4.948, 4.214, 24.053], [3.188, 4.122, 20.671], [3.12, 6.712, 20.682], [1.441, 10.467, 20.358], [8.448, 7.993, 22.667], [4.854, 4.417, 12.472], [3.268, 4.4, 15.202], [8.446, 5.466, 22.473], [6.722, 7.916, 19.184], [10.11, 7.879, 19.111], [3.076, 2.662, 19.217], [4.95, 7.994, 22.665], [10.195, 1.628, 22.956], [3.344, 9.329, 20.29], [1.354, 3.838, 18.851], [6.723, 6.575, 20.845], [4.38, 4.262, 18.478], [8.446, 10.717, 22.473], [6.928, 2.605, 18.949], [6.696, 5.504, 24.43], [10.193, 1.341, 20.847], [5.052, 6.791, 18.95], [10.173, 6.6, 20.768], [1.446, 10.719, 22.469], [10.219, 2.662, 19.304], [10.2, 8.315, 24.479], [5.083, 10.586, 20.251], [4.951, 9.464, 24.054], [1.445, 2.743, 22.662], [1.399, 5.204, 20.377], [5.517, 9.578, 15.383], [6.778, 1.358, 20.745], [8.86, 3.168, 13.622], [6.698, 6.877, 22.957], [4.948, 2.744, 22.664], [10.196, 6.878, 22.955], [6.698, 10.754, 24.432], [3.198, 10.756, 24.422], [8.622, 3.852, 18.807], [3.195, 3.066, 24.477], [6.729, 9.294, 20.7], [4.913, 5.316, 20.297], [3.177, 1.306, 20.804], [10.198, 3.065, 24.48], [1.398, 1.337, 18.914], [3.104, 2.455, 17.053], [6.719, 7.913, 16.845], [2.983, 7.862, 18.981], [8.44, 9.131, 18.708], [6.532, 3.034, 17.04], [6.993, 9.936, 16.524], [2.117, 5.745, 14.79], [3.689, 7.328, 15.386], [3.643, 0.919, 16.114], [1.376, 9.056, 18.83], [10.167, 9.331, 20.589], [5.539, 9.565, 18.505], [9.041, 7.356, 15.727], [7.646, 0.964, 14.902], [1.416, 6.58, 18.861], [7.986, 7.45, 13.138], [4.89, 2.042, 15.308], [9.861, 9.737, 12.655], [9.661, 7.777, 12.559], [10.311, 7.644, 16.993], [5.548, 7.315, 15.224], [7.112, 2.626, 14.432], [4.955, 1.672, 18.945], [8.514, 9.172, 15.494]]}, "run_times": ["melt and quench of 2 cells with the learned potential PET-MAD, 64 runs (168 atoms): 2,813 to 6,024 s each on 4 vCPUs (AMD EPYC, Intel Xeon).", "r²SCAN relaxation, 128 runs (168 atoms): 122 to 810 s each on 16 vCPUs (AMD EPYC, Intel Xeon).", "HSE06 single point, 4 runs (168 atoms): 427 to 714 s each on 16 vCPUs (AMD EPYC, Intel Xeon)."]}